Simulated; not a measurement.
{"formula": "Pr(HF)(BF4)2F", "space_group": "P2_1/m", "property": "band gap", "method": {"name": "HSE06, without phonons or spin–orbit coupling", "program": "our DFT code"}, "notes": ["Real 4f levels can lie within the gap, and absorb light below it.", "Coordinates of k are in the reciprocal axes of the conventional cell.", "The remaining notes are on the crystal's structure and ground state.", "Pr is calculated as trivalent, with its 4f electrons held in the core, so their moment and levels are left out. Its PAW file is pslibrary's, regenerated with an added f projector that was set by agreement with VASP.", "Pr's filled 4f level can really lie above the anions' bands, and narrow the gap greatly. Pr₂O₃'s measured optical gap is 3.9 eV (quoted by Boust et al., arXiv:2110.00400), while in our test HSE06 gave 5.3 with Pr's 4f shell frozen."], "structure": {"cell": {"a": 7.192, "b": 5.928, "c": 8.756, "beta": 112.88}, "sites": [["Pr", "2e", 0.2357, 0.25, 0.1582], ["B", "2e", 0.4219, 0.25, 0.8107], ["B", "2e", 0.739, 0.25, 0.5493], ["H", "2e", 0.9453, 0.25, 0.3636], ["F", "2a", 0, 0, 0], ["F", "2e", 0.2809, 0.25, 0.8868], ["F", "2e", 0.33, 0.25, 0.6428], ["F", "2e", 0.5757, 0.25, 0.3959], ["F", "2e", 0.9192, 0.25, 0.525], ["F", "2e", 0.9522, 0.25, 0.2561], ["F", "4f", 0.2695, 0.5575, 0.3605], ["F", "4f", 0.4527, 0.5573, 0.1322]], "relaxed_in": "r²SCAN", "starting_structure": "a calculated one from the Materials Project"}, "values": {"band_gap_eV": 9.98, "gap_type": "direct", "valence_top_at": "zone-boundary point k = (0, 0, 0.5)", "conduction_bottom_at": "zone-boundary point k = (0, 0, 0.5)", "least_direct_gap_eV": 9.98}, "ground_state": {"method": "r²SCAN", "program": "our DFT code", "energy_above_hull_meV_per_atom": 0, "band_gap_eV": 8.52, "magnetic_order_without_4f_moments": "none"}, "notes_on_the_results": {"on_the_method": {"known_error": "In our tests on 19 halides to which it gave over 6 eV, HSE06 was 2 eV narrower than the measured gap on average."}}, "run_times": {"this_property": ["Our DFT code, HSE06 single point with band energies (28 atoms, 24 k-points, bands at 4 k-points): 1.9 min on 16 vCPUs (AMD EPYC)."]}}